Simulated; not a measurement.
{"material": "Fd-3m TiW(100) [bcc (100)] on Pnnm NiSb₂(101)", "family": "joints between two conductors", "design": {"substrate": "NiSb2", "film": "TiW", "fit": 1}, "method": "One abrupt interface between two stoichiometric slabs in vacuum, at 0 K, with the film strained to the substrate. Indices are on the axes of each space group's standard setting. Each crystal was relaxed beforehand in r²SCAN+rVV10 in VASP. The learned potential PET-MAD ranked its faces and endings, and with D3 chose the arrangement, and but for magnetic metals and some other magnets set the film's thinning and inner displacements and each slab's far face, which DFT holds as they are. r²SCAN+rVV10 in our DFT code (PAW, 480 eV, dipole correction) relaxed up to 6 Å on each side of the interface, and the same atoms of each slab alone, for up to three pairs of endings. The values are those of the pair with the highest work of separation less the cost of its two cuts, which is the potential's less what the bare slabs gain in DFT.", "check_against_measurements": {"summary": "The works were compared with published values for 30 pairs. The 6 pairs of solid elements, whose values rest on estimated surface energies, were 0.27 J/m² off (root mean square), but the 24 of a metal on a carbide, nitride or boride, mostly measured as liquid drops and then raised by 28% (the median by which the solid metals' calculated surface energies exceed their liquids' measured surface tensions), were 1.3 J/m² too high on average, and their differences hardly beat predicting none (1.15 against 1.26 J/m²). The work functions of 41 faces, nearly all of elements, were 0.31 eV off, and 0.11 eV too low on average. Works between other compounds, and the distance, are unchecked. About a fifth of the library was added after this comparison: most of its magnets, ordered alloys and semimetals, every crystal of over 24 atoms, and those with Pr, Nd or a noble gas.", "properties": {"work of separation": {"bar": "missed, with an error in a change of 1.18 J/m², against a bar of 0.45 and 1.44 for predicting no change", "least_change_taken_as_resolved": "1.45 J/m²"}, "contact potential": {"bar": "missed, with an error in a change of 0.41 eV, against a bar of 0.30 and 0.82 for predicting no change", "least_change_taken_as_resolved": "0.45 eV"}}}, "warnings": ["TiW is a small ordered cell, which stands for a crystal whose mixed atoms are usually disordered.", "Nothing tests how far the two crystals would react in time, or whether this interface could be grown. Other faces, endings or oxygen contents can give very different values."], "substrate": {"formula": "NiSb2", "space_group": "Pnnm", "lattice_lengths_A": [5.172, 6.294, 3.848], "face": "(101)", "cells_in_the_ending": 1, "outer_planes_before_relaxing": "Sb₂, Ni₂ at 0.7 Å, Sb₂ at 1.4 Å", "on_the_relaxed_bare_face": "each element's outermost atom lies at a depth of 0.0 Å for Sb and 0.7 Å for Ni", "bare_work_function_eV": 4.72}, "film": {"formula": "TiW", "space_group": "Fd-3m", "lattice_lengths_A": [6.341, 6.341, 6.341], "face": "(100)", "cells_in_the_ending": 1, "outer_planes_before_relaxing": "TiW, TiW at 1.6 Å", "on_the_relaxed_bare_face": "each element's outermost atom lies at a depth of 0.0 Å for Ti and 0.2 Å for W", "note": "The lattice lengths are the unstrained crystal's, and the bare levels the strained film's.", "bare_work_function_eV": 3.8}, "fit": "2 cells of TiW(100) on 1 of NiSb₂(101), with [010] along [010], in 40.6 Å² and 56 atoms; the film is strained by +1.7% and −0.7% in the plane and −0.5% along its normal", "values": {"work_of_separation_J_per_m2": 2.93, "shortest_distance_across_A": 2.67, "contact_potential_eV": -0.92}, "standard_errors": {}, "definitions": {"work_of_separation_J_per_m2": "The energy to part the interface into two relaxed slabs, with the film still strained.", "shortest_distance_across_A": "The shortest distance between an atom of the substrate and one of the film.", "contact_potential_eV": "The film's work function less the substrate's, on the bare faces that join."}, "search": ["the learned potential PET-MAD, with D3's dispersion, relaxed 32 placings, and has a work of separation of 3.26 J/m² for this one", "NiSb₂ ends, before relaxing and in one cell of its face, in Sb₂, Ni₂ at 0.7 Å, Sb₂ at 1.4 Å", "TiW ends, before relaxing and in one cell of its face, in TiW, TiW at 1.6 Å", "TiW's indices are on its ordered cell's axes, and its (100) is the (100) face of its parent bcc"], "other_endings": [], "bonding": "shortest distance across 2.67 Å (W–Ni, the film's atom first); contacts within 1.17 times their covalent radii and 0.7 Å of both atoms' shortest: W–Ni 4.9 per nm² at 2.67–2.69 Å, W–Sb 12.3 per nm² at 2.70–3.24 Å, Ti–Sb 17.3 per nm² at 2.76–3.10 Å, Ti–Ni 4.9 per nm² at 3.08–3.09 Å", "structure": {"cell_A": [[6.294, 0.0, 0.0], [0.0, 6.446, 0.0], [0.0, 0.0, 38.4]], "symbols": "Sb Sb Ni Ni Sb Sb Sb Sb Ni Ni Sb Sb Sb Sb Ni Ni Sb Sb Sb Sb Ni Ni Sb Sb Ti W Ti W Ti W Ti W Ti W Ti W Ti W Ti W Ti W Ti W Ti W Ti W Ti W Ti W Ti W Ti W", "substrate_atoms": 24, "positions_from_the_learned_potential_A": [[2.21, 5.51, 7.6], [0.94, 2.29, 7.59], [0.05, 0.08, 8.38], [3.09, 3.31, 8.39], [4.01, 0.98, 8.77], [5.43, 4.2, 8.77], [2.24, 3.59, 10.66], [0.9, 0.37, 10.66], [6.27, 4.51, 11.25], [3.16, 1.29, 11.25], [4.03, 5.44, 11.94], [5.41, 2.21, 11.94], [2.26, 1.37, 13.65], [0.87, 4.59, 13.66], [6.29, 2.28, 14.36], [3.16, 5.51, 14.34], [4.02, 3.18, 14.98], [5.43, 6.41, 15.02], [2.21, 5.52, 16.68], [0.92, 2.3, 16.75], [0.06, 0.01, 17.42], [3.09, 3.25, 17.35], [4.19, 0.96, 18.17], [5.2, 4.18, 18.12], [4.59, 0.91, 30.81], [1.44, 0.9, 30.56], [6.16, 5.74, 29.24], [6.17, 2.51, 29.22], [1.44, 0.9, 27.66], [4.59, 0.9, 27.62], [6.17, 2.52, 26.06], [6.17, 5.74, 26.06], [4.59, 0.9, 24.49], [1.45, 0.9, 24.5], [6.12, 5.74, 22.9], [6.14, 2.51, 22.92], [1.49, 0.89, 21.43], [4.58, 0.92, 21.3], [0.24, 2.27, 19.6], [6.22, 5.83, 20.0], [1.44, 4.14, 30.81], [4.59, 4.12, 30.56], [3.02, 2.51, 29.24], [3.02, 5.74, 29.22], [4.59, 4.13, 27.66], [1.44, 4.13, 27.62], [3.02, 5.74, 26.06], [3.02, 2.52, 26.06], [1.45, 4.12, 24.5], [4.59, 4.12, 24.49], [3.06, 2.52, 22.89], [3.03, 5.73, 22.93], [4.61, 4.11, 21.24], [1.43, 4.13, 21.42], [2.67, 5.53, 19.53], [2.96, 2.66, 19.95]], "relaxed_positions_A": [[2.21, 5.51, 7.6], [0.94, 2.29, 7.59], [0.05, 0.08, 8.38], [3.09, 3.31, 8.39], [4.01, 0.98, 8.77], [5.43, 4.2, 8.77], [2.24, 3.59, 10.66], [0.9, 0.37, 10.66], [6.27, 4.51, 11.25], [3.16, 1.29, 11.25], [4.03, 5.44, 11.94], [5.41, 2.21, 11.94], [2.27, 1.36, 13.65], [0.85, 4.59, 13.66], [6.28, 2.27, 14.35], [3.15, 5.49, 14.35], [4.01, 3.16, 15.05], [5.41, 6.4, 15.07], [2.2, 5.53, 16.68], [0.9, 2.3, 16.72], [0.07, 0.0, 17.45], [3.04, 3.25, 17.42], [4.24, 0.97, 18.31], [5.15, 4.21, 18.21], [4.6, 0.9, 30.89], [1.45, 0.88, 30.64], [6.17, 5.72, 29.32], [6.18, 2.5, 29.3], [1.45, 0.88, 27.73], [4.6, 0.89, 27.7], [6.18, 2.5, 26.13], [6.18, 5.72, 26.14], [4.6, 0.89, 24.54], [1.47, 0.88, 24.57], [6.15, 5.74, 22.96], [6.16, 2.49, 22.97], [1.52, 0.88, 21.48], [4.62, 0.9, 21.4], [0.33, 2.26, 19.54], [6.25, 5.84, 20.05], [1.45, 4.12, 30.89], [4.6, 4.1, 30.64], [3.03, 2.5, 29.32], [3.03, 5.72, 29.3], [4.6, 4.11, 27.73], [1.45, 4.11, 27.7], [3.03, 5.72, 26.13], [3.03, 2.5, 26.14], [1.45, 4.11, 24.55], [4.61, 4.11, 24.56], [3.07, 2.51, 22.95], [3.05, 5.72, 22.98], [4.64, 4.1, 21.27], [1.44, 4.13, 21.49], [2.65, 5.49, 19.5], [2.97, 2.65, 20.04]], "largest_force_eV_per_A": 0.034}, "run_times": ["structure search with the learned potential PET-MAD and D3 (56 atoms): 112 s on 16 vCPUs (AMD EPYC).", "r²SCAN+rVV10 relaxation of a slab in our DFT code, 3 runs (24 to 56 atoms): 42 to 225 s each on 16 vCPUs (AMD EPYC).", "r²SCAN+rVV10 single point of a slab in our DFT code, 3 runs (24 to 56 atoms): 46 to 183 s each on 16 vCPUs (AMD EPYC, Intel Xeon)."]}